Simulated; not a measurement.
{"formula": "AgGa4S7", "space_group": "Pmn2_1", "property": "refractive index and optical absorption", "method": {"name": "r²SCAN+rVV10 by independent particles, moved to HSE06's gap, without excitons, local fields, phonons or spin–orbit coupling", "program": "dft", "known_error": "We have no test on magnets, and in our tests on 54 other crystals with direct gaps over 1.2 eV, it missed the refractive index measured below the gap by 3% on average."}, "notes": ["The onsets share the error of HSE06's gap. We have no test on such magnets, and in our tests on 44 magnetic insulators of 3d metals HSE06 missed the measured gap by 0.7 eV on average.", "Coordinates of k are in the reciprocal axes of the conventional cell.", "The remaining notes are on the crystal's structure and ground state.", "r²SCAN+rVV10 can choose the wrong magnetic order, or give one to a crystal that really has none."], "caution": "Some of these results are doubtful; see the notes after them.", "structure": {"cell": {"a": 14.248, "b": 6.572, "c": 6.139}, "sites": [["Ag", "2a", 0, 0.1663, 0], ["Ga", "4b", 0.1272, 0.6711, 0.1101], ["Ga", "4b", 0.2395, 0.8262, 0.5938], ["S", "2a", 0, 0.802, 0.9412], ["S", "4b", 0.1089, 0.6666, 0.4734], ["S", "4b", 0.143, 0.3603, 0.9491], ["S", "4b", 0.243, 0.1575, 0.4691]], "relaxed_in": "r²SCAN+rVV10", "starting_structure": "a calculated one from the Alexandria database"}, "values": {"refractive_index_at_long_wavelengths": 3.76, "electronic_permittivity": 17.0, "refractive_index_at_589_nm": 1.84, "refractive_index_at_589_nm_by_polarisation": {"along a": 0.84, "along b": 2.36, "along c": 2.32}, "birefringence_at_long_wavelengths": 3.603, "birefringence_at_589_nm": 1.524, "abbe_number": null, "onset_of_direct_absorption_at_1_per_μm_eV": 0.51, "onset_above_band_gap_eV": 0.0, "onset_of_direct_absorption_at_10_per_μm_eV": 0.57, "direct_absorption_at_589_nm_per_μm": 5.4, "efficiency_of_an_ideal_solar_cell_0.5_μm_thick_by_direct_absorption_percent": 15.2}, "ground_state": {"method": "r²SCAN+rVV10", "program": "dft", "energy_above_hull_meV_per_atom": 133, "magnetic_order": "ferromagnetic", "kind_of_order_is_decided_in_this_method": false}, "notes_on_the_results": {"notes": ["Every transition is moved up by 0.34 eV, which makes the least direct gap 0.51 eV, as in HSE06. That is also its band gap.", "The transition across r²SCAN+rVV10's least direct gap, at a point near k = (0.5, 0.25, 0.49), is weak: its Kane energy 2|p|²/m is 0.43 eV, as a mean over polarisations (1.3 along a, 0.02 along b and 0.00 along c). Several states lie at each end, and the Kane energy is summed over those at one end. No transition at that point up to 3.0 eV higher has a mean Kane energy of 1 eV. But absorption is strong just above that gap, so the transition across the least direct gap doesn't describe the edge.", "The polarisations' onsets lie close together: their spread, from where one reaches 1 per μm to where all do, is 0.06 eV.", "Up to 8 eV, the mean ε₂, smoothed by 0.1 eV, has peaks of 29 at 0.6 eV and 8.6 at 6.9 eV.", "Light of 589 nm lies above the direct gap, so the index there is the real part of a complex one, which we haven't tested and which can change fast with the wavelength. The mean index rises by 0.4378 from 656 to 486 nm, for an Abbe number of 1.9, which doesn't count, since the crystal absorbs at or near those wavelengths.", "The mean indices, the absorption, its onsets and the efficiency are from n and k averaged over the three principal polarisations, whose permittivities are the eigenvalues of the complex tensor. The electronic permittivity is the mean of those eigenvalues in the static limit, and so needn't be the mean index squared. At 589 nm the three polarisations have indices of 0.84, 2.32 and 2.36, and coefficients 4πk/λ of 13, 0.89 and 1.8 per μm. Where the polarisations differ much, a real film or powder can be far from their mean, depending on its grains' size and orientation.", "Sunlight (AM1.5G) offers 66.5 mA/cm² above the band gap of 0.51 eV, of which a film 500 nm thick on a mirror, with no reflection at its front, absorbs 65.8. With only the radiative loss of a perfect absorber with that gap, a film's efficiency would be 15.2%. That is as uncertain as the absorption near the edge.", "The shift exceeds the gap that it corrects, so the strength of the absorption near the edge is uncertain. Where that absorption is strong, the index is uncertain too, even at long wavelengths. In a magnet one shift for all transitions is crude, and those within an ion's own shell, which colour many such crystals, are missing.", "The remaining notes are on the crystal's structure and ground state.", "The magnetic order is undecided, since the lowest states are too close to rank with confidence.", "In r²SCAN+rVV10, a gap as narrow as this crystal's is often half the real one, or less."]}, "run_times": {"this_property": ["HSE06 single point with band energies, 3 runs (24 atoms, 18 k-points, spin-polarised): from 2.0 min (bands at 6 k-points) to 3.1 min (bands at 7 k-points) on 32 vCPUs (Intel Xeon), summing to 7.4 min.", "PBEsol+U single point (24 atoms, 9 k-points, spin-polarised): 26 s on 4 vCPUs (Intel Xeon).", "HSE06 single point (24 atoms, 18 k-points, spin-polarised): 43 s on 32 vCPUs (Intel Xeon).", "r²SCAN+rVV10 single point with independent-particle optics (24 atoms, 168 k-points, 84-point k-mesh for the optics, 220 bands, k·p interpolation between the k-points, spin-polarised): 3.9 min on 16 vCPUs (Intel Xeon).", "r²SCAN+rVV10 single point with independent-particle optics (24 atoms, 168 k-points, 1 k-point for the optics, 30 empty bands, spin-polarised): 1.9 min on 16 vCPUs (AMD EPYC).", "Together these used 5.9 vCPU-hours."]}}